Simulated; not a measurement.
{"material": "amorphous Er₀.₅Mg₀.₅O₀.₉₁N₀.₂₃ on monolayer WSe₂", "family": "amorphous insulators on monolayer channels", "design": {"channel": "WSe2", "host": "Er", "guest": "Mg", "share": 0.5, "nitrogen": 0.2}, "what": "one periodic stack of amorphous Er₀.₅Mg₀.₅O₀.₉₁N₀.₂₃ and monolayer WSe₂, with two interfaces", "formula": "Er31Mg31W12H8N15O59Se24", "method": "A stack is periodic, with one perfect trigonal prismatic sheet of 12 formula units between the two faces of a film of the insulator. The film was melted and quenched alone by the learned potential PET-MAD, with every mass set to 25 u, and four hydrogens on each face, which extra anions balance (two H₂O in an oxide). Restraints kept it within 21 Å, the anions apart, and each hydrogen on an anion near its face. That potential, with D3's dispersion, laid the sheet on the film and set the stack's height. Then r²SCAN+rVV10 relaxed its atoms for up to about eight steps at Γ, and r²SCAN at one other k-point lined up the sheet and the film's middle by the potentials at their atoms. The insulator's edges are medians over 6 cells of the glass alone, which PET-MAD quenched and r²SCAN relaxed. They are from PBE0 with 1/ε∞ of exact exchange, in one snapshot of PET-MAD's zero-point and 300 K vibrations. The sheet is cut from the 2H crystal, as r²SCAN+rVV10 relaxes that. Its edges are the free sheet's in HSE06, each moved as spin–orbit coupling moves r²SCAN's. The code is our DFT code, but for the crystal, the spin–orbit shifts and the glass's ε∞, which are VASP's.", "check_against_measurements": {"summary": "This method failed its check, against 20 barriers for holes by photoemission on MoS₂ and WS₂ of one or more layers. A change of insulator was 1.31 eV off (root mean square), where 0.5 was allowed and predicting no change gives 1.28. The values were 1.0 eV off, and the worst, one each of TiO₂ and ZnO, 2.5 eV. Three changes of channel on silica were 0.95 eV off, against 0.57. Six conduction edges by internal photoemission were from 0.4 eV too low to 1.4 eV too high. These figures are from before hydrogen was tethered to the anions in the melt. The channel's gap, which the barrier for electrons subtracts, is unchecked, as are the density, the permittivity and the bonds.", "properties": {}}, "known_limit": "Where our DFT code holds a lanthanide's 4f shell in the core, it uses pslibrary's PAW files with an added f projector. That projector was set by agreement with VASP, so a repeat in VASP isn't wholly independent.", "caveats": ["The barriers rest on the dipoles of the film's faces, which the potential and the assumed amount of hydrogen set, and the standard errors leave that out. The potential feels no long-range field, and nothing keeps a film unpolarised. So a stack's barriers are for the film's middle, between faces whose own can differ by 2 eV. An insulator that is grown on a sheet may meet it quite differently, and its screening of the sheet's gap isn't included.", "A stack has a gap if r²SCAN gives it over 0.3 eV at its one k-point. The others are averaged in, and the mean is unsound if they are the majority.", "The learned potential treated Er as Y. DFT has Er with its 4f shell in the core, so the edges leave out any 4f levels.", "By our own rule, a cell is partly crystallised if its cations' strongest Bragg peak is over half a perfect crystal's. Glassy ones have 0.15 to 0.4 of it, and some lie between.", "The hybrid's gaps of these glasses can miss those of real films by about 2 eV either way. Silica's is 9.9 eV against a measured 8.9 (Afanas'ev and Stesmans, 2000).", "The quick quench leaves defects in some films, such as molecules of water, or silicon with under four anions."], "this_stack": {"electron_barrier_ev": 2.211, "hole_barrier_ev": -0.113, "r2scan_gap_at_one_k_point_ev": 0.674}, "mean_of_all_stacks": {"electron_barrier_ev": 2.204, "hole_barrier_ev": -0.1, "percent_with_a_gap": 87.5}, "partly_crystallised": false, "strongest_bragg_peak_of_the_cations": 0.176, "closest_pair_across_without_hydrogen": {"atoms": "Se–O", "angstrom": 2.92}, "hydrogens_on_no_anion": 0, "oxygens_with_two_or_more_hydrogens": 0, "quench_ps": 14.7, "structure_from_learned_potential": {"lattice_angstrom": [[11.424, 0.0, 0.0], [-5.712, 9.894, 0.0], [0.0, 0.0, 25.324]], "sites_fractional": [["W", 0.1549, 0.6776, 0.0533], ["Se", 0.8217, 0.3458, 0.9904], ["Se", 0.8193, 0.3443, 0.1198], ["W", 0.3197, 0.0094, 0.0526], ["Se", 0.9868, 0.677, 0.9876], ["Se", 0.9886, 0.6799, 0.1181], ["W", 0.1538, 0.1784, 0.0527], ["Se", 0.8213, 0.845, 0.986], ["Se", 0.8195, 0.844, 0.1192], ["W", 0.3191, 0.5103, 0.0525], ["Se", 0.9865, 0.179, 0.9878], ["Se", 0.9872, 0.1761, 0.1192], ["W", 0.4853, 0.8439, 0.0532], ["Se", 0.1513, 0.5092, 0.9878], ["Se", 0.155, 0.5115, 0.1199], ["W", 0.4851, 0.3436, 0.0529], ["Se", 0.1539, 0.0113, 0.987], ["Se", 0.153, 0.0103, 0.1175], ["W", 0.6545, 0.6802, 0.0524], ["Se", 0.3198, 0.3442, 0.9866], ["Se", 0.3202, 0.3448, 0.1186], ["W", 0.8209, 0.01, 0.053], ["Se", 0.4861, 0.6781, 0.9868], ["Se", 0.4856, 0.6778, 0.1169], ["W", 0.6528, 0.1771, 0.0538], ["Se", 0.32, 0.8431, 0.9869], ["Se", 0.3203, 0.8447, 0.1194], ["W", 0.8207, 0.5123, 0.0542], ["Se", 0.4878, 0.1772, 0.9872], ["Se", 0.4843, 0.1758, 0.1182], ["W", 0.986, 0.8448, 0.0526], ["Se", 0.6535, 0.5112, 0.9888], ["Se", 0.6523, 0.5128, 0.1182], ["W", 0.9879, 0.3448, 0.0547], ["Se", 0.6525, 0.0098, 0.9889], ["Se", 0.6536, 0.01, 0.119], ["Mg", 0.9465, 0.2433, 0.5122], ["Er", 0.6701, 0.1876, 0.2747], ["Mg", 0.6714, 0.8053, 0.8113], ["Mg", 0.0141, 0.7839, 0.2899], ["Er", 0.9044, 0.6696, 0.6457], ["O", 0.1127, 0.708, 0.336], ["Er", 0.6482, 0.1163, 0.5263], ["Mg", 0.8688, 0.4839, 0.8316], ["O", 0.9157, 0.3149, 0.6876], ["O", 0.1201, 0.2775, 0.488], ["N", 0.6238, 0.9639, 0.6687], ["Mg", 0.012, 0.2879, 0.7496], ["O", 0.2817, 0.1485, 0.5183], ["O", 0.851, 0.1468, 0.5816], ["O", 0.1578, 0.818, 0.4926], ["O", 0.8163, 0.6031, 0.5618], ["O", 0.196, 0.1644, 0.2322], ["O", 0.8527, 0.8305, 0.814], ["O", 0.7532, 0.1894, 0.8934], ["N", 0.7942, 0.8357, 0.6076], ["Mg", 0.8346, 0.4398, 0.5632], ["Er", 0.1223, 0.287, 0.281], ["Er", 0.5404, 0.0084, 0.7406], ["Er", 0.5527, 0.0161, 0.8697], ["O", 0.2968, 0.1093, 0.4064], ["Er", 0.1035, 0.538, 0.6824], ["Mg", 0.4048, 0.6588, 0.7321], ["O", 0.9543, 0.3823, 0.3942], ["O", 0.9899, 0.9631, 0.5282], ["O", 0.5824, 0.6082, 0.3394], ["Mg", 0.7476, 0.8954, 0.4392], ["O", 0.0443, 0.2233, 0.8169], ["Mg", 0.9428, 0.9574, 0.3497], ["Er", 0.695, 0.5477, 0.2654], ["O", 0.7332, 0.4772, 0.7735], ["N", 0.4656, 0.4488, 0.5408], ["O", 0.2514, 0.7215, 0.6325], ["N", 0.4475, 0.9554, 0.5471], ["O", 0.7563, 0.9527, 0.362], ["N", 0.9955, 0.0838, 0.711], ["O", 0.7917, 0.4921, 0.3337], ["Er", 0.0166, 0.2234, 0.6379], ["N", 0.6503, 0.1487, 0.364], ["O", 0.1996, 0.4981, 0.319], ["Mg", 0.5824, 0.3406, 0.8222], ["O", 0.6245, 0.256, 0.4804], ["O", 0.601, 0.4287, 0.4119], ["N", 0.6672, 0.9809, 0.808], ["O", 0.9819, 0.5366, 0.6152], ["N", 0.9576, 0.8792, 0.4204], ["Er", 0.7758, 0.8964, 0.6881], ["Er", 0.1069, 0.0866, 0.4616], ["O", 0.7913, 0.7149, 0.7119], ["Mg", 0.8494, 0.18, 0.8327], ["O", 0.9045, 0.2795, 0.2857], ["Er", 0.4797, 0.6083, 0.4776], ["O", 0.3989, 0.3125, 0.8136], ["Er", 0.5906, 0.5284, 0.7252], ["Mg", 0.7892, 0.3538, 0.7345], ["Er", 0.6304, 0.6038, 0.5914], ["O", 0.3654, 0.4284, 0.4293], ["Er", 0.3077, 0.0792, 0.821], ["O", 0.933, 0.6168, 0.2446], ["Mg", 0.4352, 0.9111, 0.2739], ["O", 0.0394, 0.6739, 0.7216], ["O", 0.4234, 0.0739, 0.2883], ["O", 0.3478, 0.7966, 0.7359], ["Er", 0.7662, 0.649, 0.388], ["N", 0.0557, 0.1793, 0.3601], ["O", 0.6215, 0.984, 0.2529], ["O", 0.8936, 0.5927, 0.4382], ["O", 0.6895, 0.2622, 0.5903], ["Mg", 0.3227, 0.4443, 0.6633], ["Mg", 0.2761, 0.6916, 0.3583], ["Mg", 0.2526, 0.3051, 0.555], ["O", 0.6725, 0.4891, 0.6513], ["O", 0.3537, 0.0583, 0.6433], ["O", 0.2185, 0.6042, 0.4331], ["N", 0.6037, 0.3322, 0.2365], ["O", 0.1136, 0.9566, 0.3238], ["O", 0.3637, 0.8944, 0.3928], ["N", 0.3382, 0.3366, 0.3072], ["Mg", 0.2247, 0.8509, 0.6836], ["O", 0.5332, 0.1511, 0.8157], ["Er", 0.98, 0.491, 0.3132], ["N", 0.2341, 0.5766, 0.8512], ["Mg", 0.5652, 0.9314, 0.3782], ["Mg", 0.4655, 0.4262, 0.3675], ["O", 0.3777, 0.6764, 0.536], ["O", 0.1503, 0.1486, 0.6105], ["O", 0.1098, 0.0095, 0.8492], ["N", 0.5599, 0.6309, 0.2371], ["Mg", 0.9967, 0.0333, 0.7951], ["Mg", 0.0233, 0.5356, 0.4475], ["O", 0.8951, 0.3496, 0.7943], ["N", 0.1811, 0.4173, 0.6089], ["Er", 0.1577, 0.5582, 0.562], ["Mg", 0.0035, 0.9581, 0.604], ["Mg", 0.9786, 0.8303, 0.8662], ["Er", 0.1484, 0.8675, 0.3959], ["Er", 0.3608, 0.8159, 0.476], ["Mg", 0.821, 0.9698, 0.549], ["O", 0.6298, 0.2134, 0.7012], ["O", 0.2394, 0.9761, 0.7461], ["Er", 0.462, 0.8172, 0.6112], ["Er", 0.2656, 0.4013, 0.8118], ["O", 0.5436, 0.8238, 0.4427], ["Mg", 0.7357, 0.1673, 0.6466], ["O", 0.9906, 0.6797, 0.8339], ["O", 0.3309, 0.9057, 0.8509], ["Er", 0.5322, 0.2661, 0.64], ["O", 0.3966, 0.3258, 0.6869], ["Er", 0.2168, 0.114, 0.6885], ["Mg", 0.4078, 0.553, 0.2941], ["Mg", 0.8915, 0.6965, 0.7699], ["O", 0.4475, 0.7728, 0.3173], ["O", 0.7048, 0.7121, 0.4706], ["N", 0.2205, 0.4592, 0.7332], ["Mg", 0.2211, 0.1477, 0.3427], ["Mg", 0.3969, 0.2288, 0.2554], ["Er", 0.918, 0.7519, 0.4979], ["Er", 0.463, 0.3073, 0.4778], ["O", 0.0926, 0.8667, 0.6306], ["Er", 0.2624, 0.9757, 0.5635], ["Er", 0.7384, 0.3494, 0.408], ["Er", 0.6578, 0.8209, 0.2867], ["Er", 0.1643, 0.3854, 0.4062], ["O", 0.7992, 0.0585, 0.4849], ["Er", 0.1999, 0.742, 0.8021], ["O", 0.8387, 0.777, 0.3041], ["O", 0.9653, 0.4251, 0.513], ["Mg", 0.443, 0.0866, 0.3677], ["Mg", 0.8584, 0.17, 0.3594], ["O", 0.7159, 0.4064, 0.8799], ["O", 0.5232, 0.6363, 0.7822], ["O", 0.4945, 0.6259, 0.6653], ["H", 0.146, 0.0937, 0.2069], ["H", 0.6126, 0.3341, 0.1963], ["H", 0.9563, 0.6201, 0.2078], ["H", 0.5395, 0.6288, 0.198], ["H", 0.709, 0.4508, 0.911], ["H", 0.7446, 0.2701, 0.8948], ["H", 0.1448, 0.5205, 0.8711], ["H", 0.299, 0.6325, 0.8808]]}, "structure_after_r2scan": {"lattice_angstrom": [[11.424, 0.0, 0.0], [-5.712, 9.894, 0.0], [0.0, 0.0, 25.324]], "sites_fractional": [["W", 0.087, 0.6601, 0.0538], ["Se", 0.754, 0.3269, 0.9905], ["Se", 0.7546, 0.326, 0.1204], ["W", 0.253, 0.9927, 0.0539], ["Se", 0.9194, 0.6602, 0.9881], ["Se", 0.9196, 0.6609, 0.1193], ["W", 0.087, 0.1602, 0.0543], ["Se", 0.753, 0.8271, 0.9878], ["Se", 0.7533, 0.8272, 0.1204], ["W", 0.2535, 0.4933, 0.0535], ["Se", 0.921, 0.1601, 0.9881], ["Se", 0.9205, 0.1592, 0.1209], ["W", 0.4185, 0.8259, 0.0541], ["Se", 0.0856, 0.4924, 0.9879], ["Se", 0.0877, 0.4938, 0.1201], ["W", 0.4196, 0.3265, 0.054], ["Se", 0.0867, 0.9936, 0.9878], ["Se", 0.0865, 0.9929, 0.12], ["W", 0.5868, 0.6605, 0.0542], ["Se", 0.253, 0.3261, 0.9877], ["Se", 0.2537, 0.3278, 0.1201], ["W", 0.7542, 0.9937, 0.0542], ["Se", 0.4204, 0.6605, 0.9878], ["Se", 0.4189, 0.6597, 0.1199], ["W", 0.5858, 0.1597, 0.0546], ["Se", 0.2526, 0.8262, 0.9876], ["Se", 0.2528, 0.8264, 0.1203], ["W", 0.7521, 0.4931, 0.0547], ["Se", 0.4199, 0.1597, 0.9878], ["Se", 0.419, 0.1598, 0.1204], ["W", 0.9196, 0.8278, 0.0539], ["Se", 0.5861, 0.4935, 0.9883], ["Se", 0.5856, 0.4931, 0.1205], ["W", 0.921, 0.3258, 0.0545], ["Se", 0.5855, 0.9925, 0.9888], ["Se", 0.5863, 0.9926, 0.1203], ["Mg", 0.9632, 0.2467, 0.5131], ["Er", 0.6886, 0.1949, 0.2783], ["Mg", 0.691, 0.8129, 0.8075], ["Mg", 0.0289, 0.786, 0.2933], ["Er", 0.9234, 0.6718, 0.6427], ["O", 0.1258, 0.7105, 0.3401], ["Er", 0.6615, 0.1196, 0.5256], ["Mg", 0.8795, 0.4875, 0.8291], ["O", 0.9331, 0.3205, 0.686], ["O", 0.1342, 0.2765, 0.4867], ["N", 0.6386, 0.9621, 0.6676], ["Mg", 0.0229, 0.289, 0.748], ["O", 0.2989, 0.1513, 0.5178], ["O", 0.871, 0.1502, 0.5825], ["O", 0.1751, 0.8255, 0.4904], ["O", 0.8363, 0.6088, 0.5612], ["O", 0.2057, 0.1721, 0.2332], ["O", 0.8719, 0.836, 0.8107], ["O", 0.7604, 0.1879, 0.8948], ["N", 0.8107, 0.8383, 0.6057], ["Mg", 0.8529, 0.4435, 0.5624], ["Er", 0.1378, 0.2951, 0.286], ["Er", 0.5574, 0.0084, 0.7371], ["Er", 0.5637, 0.0223, 0.864], ["O", 0.3124, 0.1148, 0.4073], ["Er", 0.1198, 0.5397, 0.6804], ["Mg", 0.4242, 0.6642, 0.729], ["O", 0.9692, 0.3898, 0.3958], ["O", 0.0049, 0.9684, 0.5264], ["O", 0.604, 0.6134, 0.3393], ["Mg", 0.7624, 0.8978, 0.4404], ["O", 0.0583, 0.2284, 0.8158], ["Mg", 0.9605, 0.9626, 0.351], ["Er", 0.7125, 0.556, 0.2709], ["O", 0.7467, 0.4808, 0.7705], ["N", 0.4844, 0.4536, 0.54], ["O", 0.2734, 0.7207, 0.633], ["N", 0.4628, 0.9565, 0.5464], ["O", 0.7719, 0.9565, 0.3637], ["N", 0.011, 0.0875, 0.7096], ["O", 0.8096, 0.5007, 0.3373], ["Er", 0.0339, 0.2263, 0.6379], ["N", 0.6696, 0.157, 0.3658], ["O", 0.2099, 0.5002, 0.3218], ["Mg", 0.5914, 0.3454, 0.8182], ["O", 0.6347, 0.2565, 0.4804], ["O", 0.6152, 0.4325, 0.413], ["N", 0.6813, 0.9867, 0.8064], ["O", 0.0018, 0.5425, 0.6142], ["N", 0.9758, 0.8787, 0.42], ["Er", 0.7931, 0.8977, 0.6844], ["Er", 0.1259, 0.0892, 0.4621], ["O", 0.8105, 0.7185, 0.7079], ["Mg", 0.8617, 0.1828, 0.8326], ["O", 0.9206, 0.2871, 0.2876], ["Er", 0.4975, 0.612, 0.479], ["O", 0.4034, 0.3084, 0.8111], ["Er", 0.611, 0.5374, 0.7204], ["Mg", 0.803, 0.3558, 0.7322], ["Er", 0.6517, 0.6063, 0.5895], ["O", 0.3804, 0.4376, 0.4302], ["Er", 0.3215, 0.08, 0.8163], ["O", 0.9483, 0.6191, 0.2481], ["Mg", 0.457, 0.9194, 0.2789], ["O", 0.0582, 0.6765, 0.7192], ["O", 0.4449, 0.0827, 0.2901], ["O", 0.3672, 0.8029, 0.7369], ["Er", 0.7851, 0.6532, 0.3911], ["N", 0.0724, 0.1857, 0.3621], ["O", 0.6432, 0.9921, 0.2574], ["O", 0.8999, 0.5886, 0.4426], ["O", 0.705, 0.2635, 0.5891], ["Mg", 0.3417, 0.4494, 0.6608], ["Mg", 0.291, 0.6936, 0.3599], ["Mg", 0.2696, 0.3084, 0.5549], ["O", 0.6899, 0.4911, 0.6485], ["O", 0.3686, 0.0664, 0.6408], ["O", 0.2339, 0.6083, 0.4345], ["N", 0.6221, 0.3418, 0.2389], ["O", 0.133, 0.9629, 0.3236], ["O", 0.3828, 0.9004, 0.3935], ["N", 0.3555, 0.3454, 0.3084], ["Mg", 0.2388, 0.8533, 0.6815], ["O", 0.5464, 0.1564, 0.8136], ["Er", 0.9944, 0.4942, 0.3175], ["N", 0.2612, 0.5837, 0.8486], ["Mg", 0.584, 0.9395, 0.3815], ["Mg", 0.4811, 0.4339, 0.3691], ["O", 0.3926, 0.678, 0.5355], ["O", 0.1661, 0.1515, 0.6103], ["O", 0.1297, 0.0176, 0.8474], ["N", 0.582, 0.6424, 0.2363], ["Mg", 0.0149, 0.0398, 0.792], ["Mg", 0.0395, 0.5432, 0.4492], ["O", 0.9038, 0.3497, 0.7938], ["N", 0.1952, 0.4189, 0.6078], ["Er", 0.1756, 0.562, 0.5626], ["Mg", 0.0217, 0.9606, 0.602], ["Mg", 0.0015, 0.8363, 0.86], ["Er", 0.1703, 0.8781, 0.3964], ["Er", 0.3755, 0.8157, 0.4761], ["Mg", 0.8368, 0.9743, 0.5487], ["O", 0.6438, 0.2128, 0.6996], ["O", 0.2519, 0.9814, 0.7428], ["Er", 0.4787, 0.8185, 0.608], ["Er", 0.2733, 0.3991, 0.8082], ["O", 0.5573, 0.8244, 0.444], ["Mg", 0.7525, 0.1681, 0.6449], ["O", 0.0101, 0.6826, 0.8307], ["O", 0.3437, 0.9086, 0.8482], ["Er", 0.5513, 0.2694, 0.6392], ["O", 0.4165, 0.3307, 0.6846], ["Er", 0.2394, 0.1248, 0.6862], ["Mg", 0.4259, 0.5582, 0.294], ["Mg", 0.9104, 0.7003, 0.7656], ["O", 0.4637, 0.7727, 0.3185], ["O", 0.7218, 0.715, 0.4713], ["N", 0.2363, 0.4626, 0.7311], ["Mg", 0.2377, 0.1542, 0.3437], ["Mg", 0.4151, 0.2377, 0.2575], ["Er", 0.9374, 0.7582, 0.4977], ["Er", 0.4776, 0.3118, 0.4778], ["O", 0.1092, 0.863, 0.6245], ["Er", 0.2819, 0.9806, 0.5619], ["Er", 0.7541, 0.3576, 0.4108], ["Er", 0.6738, 0.8247, 0.291], ["Er", 0.178, 0.3903, 0.4096], ["O", 0.8096, 0.0631, 0.4853], ["Er", 0.2185, 0.7412, 0.8002], ["O", 0.8542, 0.7823, 0.305], ["O", 0.9867, 0.4301, 0.5139], ["Mg", 0.4623, 0.0952, 0.3699], ["Mg", 0.8741, 0.1752, 0.3618], ["O", 0.7246, 0.4151, 0.8775], ["O", 0.5478, 0.6452, 0.7774], ["O", 0.5155, 0.6278, 0.6626], ["H", 0.146, 0.0807, 0.2219], ["H", 0.6386, 0.3473, 0.1991], ["H", 0.9688, 0.6169, 0.2115], ["H", 0.5589, 0.6449, 0.1978], ["H", 0.7166, 0.4637, 0.9069], ["H", 0.7547, 0.2701, 0.8951], ["H", 0.1885, 0.544, 0.8774], ["H", 0.3465, 0.6444, 0.8699]]}, "definitions": "The barrier for holes is the channel's valence edge less the insulator's, and that for electrons is the insulator's conduction edge less the channel's. By our own rule, the glass's valence edge passes over one filled level for every 20 anions, which in oxides usually puts it 0.2 to 0.7 eV under the highest, and with nitrogen can put it further. Its conduction edge passes over up to as many empty levels that are spread over fewer than ten atoms.", "run_times": ["r²SCAN and HSE06 on the channel in our DFT code, 2 runs (3 to 12 atoms): 24 to 45 s each on 16 vCPUs (AMD EPYC, Intel Xeon).", "melt, quench and vibrations of the glass with PET-MAD, 6 runs (111 atoms): 1,550 to 1,617 s each on 4 vCPUs (AMD EPYC).", "r²SCAN relaxation of the glass in our DFT code, 6 runs (111 atoms): 179 to 303 s each on 16 vCPUs (AMD EPYC, Intel Xeon).", "levels of the glass in our DFT code, once with HSE06 and twice with dielectric-dependent PBE0, 6 runs (111 atoms): 250 to 359 s each on 16 vCPUs (AMD EPYC).", "melt and quench of the film with PET-MAD, 16 runs (144 atoms): 1,059 to 2,500 s each on 4 vCPUs (AMD EPYC, Intel Xeon).", "relaxation of the sheet on the film with PET-MAD and D3, 16 runs (180 atoms): 201 to 595 s each on 4 vCPUs (AMD EPYC, Intel Xeon).", "r²SCAN+rVV10 relaxation of the stack in our DFT code, 16 runs (180 atoms): 109 to 325 s each on 16 vCPUs (AMD EPYC, Intel Xeon)."]}